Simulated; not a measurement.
{"formula": "Ba3Sb4O", "space_group": "P2_1/c", "property": "Bader charges", "method": {"name": "r²SCAN+rVV10, with Bader's analysis of the density", "program": "our DFT code", "known_error": "In our tests on over 100 crystals, our DFT code's and VASP's mean charges of an element differed by 0.01 e in the median, and by about 0.3 e at most, in perchlorates, where our DFT code's match a calculation with all the electrons."}, "notes": ["Sites are numbered by element in the order of the structure's list, and are given only where an element's atoms differ by 0.05 e or more.", "A Bader charge is not an oxidation state: in a salt it's usually smaller, and in an alloy it also counts how the atoms share the space.", "Our own script averages the atoms' charges, and gives any maximum of the density on a bond between two like atoms of a non-metal or metalloid to those atoms.", "The values leave out spin–orbit coupling.", "The remaining notes are on the crystal's structure and ground state.", "Without spin–orbit coupling, a narrow gap in r²SCAN+rVV10 of a compound of Sb, Te, Hg or Tl can be too wide as well as too narrow."], "structure": {"cell": {"a": 7.003, "b": 12.828, "c": 13.003, "beta": 112.5}, "sites": [["Ba", "4e", 0.1125, 0.0536, 0.2228], ["Ba", "4e", 0.2957, 0.5586, 0.0463], ["Ba", "4e", 0.3131, 0.2325, 0.981], ["Sb", "4e", 0.1523, 0.1564, 0.6864], ["Sb", "4e", 0.2036, 0.7298, 0.7642], ["Sb", "4e", 0.2208, 0.6544, 0.5627], ["Sb", "4e", 0.4325, 0.0165, 0.8422], ["O", "4e", 0.3331, 0.0872, 0.4216]], "relaxed_in": "r²SCAN+rVV10", "starting_structure": "a calculated one from the Materials Project"}, "values": {"mean_charges_e": {"Ba": 1.36, "Sb": -0.66, "O": -1.43}, "charges_of_unlike_sites_e": {"Sb1": -0.8, "Sb2": -0.62, "Sb3": -0.66, "Sb4": -0.57}, "mean_basin_volumes_Å3": {"Ba": 28.8, "Sb": 41.2, "O": 18.3}}, "ground_state": {"method": "r²SCAN+rVV10", "program": "our DFT code", "energy_above_hull_meV_per_atom": 0, "magnetic_order": "none"}, "run_times": {"this_property": ["Our DFT code, r²SCAN+rVV10 single point with Bader charges (32 atoms, 45 k-points): 62 s on 16 vCPUs (AMD EPYC)."]}}